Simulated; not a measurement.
{"formula": "Gd4IrIn", "space_group": "F-43m", "property": "orbital make-up of the electronic states", "method": {"name": "r²SCAN, with Löwdin's projections of the states", "program": "our DFT code", "known_error": "In our tests on 61 crystals, our DFT code and VASP agreed within 0.05 eV on a centre and 1 point on a share nine times in ten, but another choice of orbitals often changes a share by 10 to 60% of itself, and typically moves a centre by 0.1 eV, or by 0.3 for an early metal's d and 0.7 for a metal's p."}, "notes": ["Our DFT code projects the states on free atoms' orbitals, made orthogonal by Löwdin's method, and our own script averages over energy, so counts and shares are approximate.", "A shell's centre is the mean energy of the middle 80% of its filled states, over all its element's atoms, and its marks are the means around their 10% and 90% points. Its count includes its share of the bonds, so a formally empty shell has one too.", "r²SCAN puts Gd's filled 4f states about 3 eV too high, and its empty ones too low.", "Energies are from the Fermi level, and states are counted down to −12 eV, or −17 for Gd 5d, In 5s and In 5p. A shell may have gaps between its marks, so its centre is a mean and needn't be a level. Weight in a distant band can pull a mark far out, and the centre too.", "Densities of states are of both spins, and are converged to about 5%, except beside narrow peaks and in dips. Those at the Fermi level are averaged over about 0.1 eV, so beside a steep edge they take in its tail.", "The rest of the states lies in shells that aren't named, such as most elements' outer s, or in no orbital, as between the atoms. Most metals' empty p shells aren't projected on, so their neighbours' counts and shares take in part of that weight.", "The d shell of Gd is wide enough to take in part of the neighbours' states, so its weight in the filled states and at the Fermi level can be too high.", "These states are calculated without spin–orbit coupling, which would split Gd 4f, In 5p and Ir 5d.", "The remaining notes are on the crystal's structure and ground state.", "r²SCAN can choose the wrong magnetic order in a metal."], "caution": "The crystal's structure or ground state is in some doubt; see the notes after the results.", "values": {"filled_shells": {"Gd 5d": {"electrons_per_atom": 2.1, "centre_eV": -1.7, "lower_mark_eV": -3.9, "upper_mark_eV": -0.3}, "Gd 4f": {"electrons_per_atom": 7.0, "centre_eV": -5.37, "lower_mark_eV": -5.7, "upper_mark_eV": -5.0}, "Ir 5d": {"electrons_per_atom": 8.0, "centre_eV": -2.74, "lower_mark_eV": -3.4, "upper_mark_eV": -1.9}, "In 5s": {"electrons_per_atom": 1.1, "centre_eV": -5.61, "lower_mark_eV": -7.6, "upper_mark_eV": -3.0}, "In 5p": {"electrons_per_atom": 2.3, "centre_eV": -1.99, "lower_mark_eV": -5.2, "upper_mark_eV": -0.4}}, "states_at_the_fermi_level_per_eV_per_atom": 0.72, "mean_states_per_eV_per_atom_in_ranges_from_the_fermi_level": {"−1.5 to 0 eV": 0.72, "−0.3 to 0 eV": 0.76, "0 to 0.3 eV": 0.61, "0 to 1.5 eV": 1.46}, "shares_at_the_fermi_level_percent": {"Gd 5d": 64, "In 5p": 14, "Ir 5d": 5, "Gd 4f": 3, "In 5s": 1, "the rest": 14}, "states_at_the_fermi_level_per_eV_per_atom_of_its_element": {"Gd 5d": 0.7, "Gd 4f": 0.035, "Ir 5d": 0.2, "In 5s": 0.027, "In 5p": 0.59}}, "structure": {"cell": {"a": 13.773}, "sites": [["Gd", "16e", 0.0984, 0.0984, 0.0984], ["Gd", "24f", 0.3099, 0, 0], ["Gd", "24g", 0.5581, 0.25, 0.25], ["Ir", "16e", 0.891, 0.891, 0.891], ["In", "16e", 0.332, 0.332, 0.332]], "relaxed_in": "r²SCAN", "starting_structure": "a calculated one from the Materials Project"}, "ground_state": {"method": "r²SCAN", "program": "our DFT code", "energy_above_hull_meV_per_atom": 0, "magnetic_order": "ferrimagnetic", "kind_of_order_is_decided_in_this_method": false}, "notes_on_the_results": {"notes": ["Within 1.5 eV of the Fermi level the density of states, per eV and atom and averaged over about 0.1 eV, is highest (6.93) at the upper end of that range. Within 1.5 eV of the Fermi level it is lowest (0.38) at the lower end of that range.", "The remaining notes are on the crystal's structure and ground state.", "The magnetic order is undecided, since the lowest states are too close to rank with confidence.", "In its magnetic order, a distortion shifts atoms by up to 0.03 Å, which is averaged out in the structure that is given."]}, "run_times": {"this_property": ["Our DFT code, r²SCAN single point with density of states (24 atoms, 5×5×5 k-mesh, 9×9×9 k-mesh for the density of states, spin-polarised): 17 min on 16 vCPUs (AMD EPYC)."]}}